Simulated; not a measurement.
{"formula": "TlCa2PuCl8", "space_group": "P2/m", "property": "band gap", "method": {"name": "HSE06, without phonons or spin–orbit coupling", "program": "dft", "known_error": "We have no test on such magnets, and in our tests on four magnetic dioxides of actinides HSE06 missed the measured gap by 0.3 eV on average."}, "notes": ["Spin–orbit coupling, which is left out, splits a partly filled f shell, and may change this gap markedly.", "Coordinates of k are in the reciprocal axes of the conventional cell.", "The remaining notes are on the crystal's structure and ground state.", "A partly filled 5f shell has several states in r²SCAN, and a calculation can end in one that is up to 0.1 eV per atom above the lowest, with another gap and another ranking of the magnetic orders.", "r²SCAN puts the filled 5f levels of plutonium too high and the empty ones too low, so the real gap may be much wider than r²SCAN's, as it was by 1.5 to 2 eV in our tests of three dioxides.", "r²SCAN+rVV10 can choose the wrong magnetic order, or give one to a crystal that really has none."], "caution": "The crystal's structure or ground state is in some doubt; see the notes after the results.", "values": {"band_gap_eV": 3.25, "gap_type": "direct", "valence_top_at": "zone-boundary point k = (0.5, 0.5, 0)", "conduction_bottom_at": "zone-boundary point k = (0.5, 0.5, 0)", "least_direct_gap_eV": 3.25, "band_gap_with_spin_orbit_eV": null}, "structure": {"cell": {"a": 6.417, "b": 8.551, "c": 6.525, "beta": 90.45}, "sites": [["Tl", "1a", 0, 0, 0], ["Ca", "2l", 0.5, 0.2456, 0.5], ["Pu", "1b", 0, 0.5, 0], ["Cl", "2m", 0.2655, 0, 0.6161], ["Cl", "2n", 0.2602, 0.5, 0.6562], ["Cl", "4o", 0.2616, 0.2825, 0.155]], "relaxed_in": "r²SCAN+rVV10", "starting_structure": "a calculated one from the Alexandria database"}, "ground_state": {"method": "r²SCAN+rVV10", "program": "dft", "energy_above_hull_meV_per_atom": 79, "band_gap_eV": 0.99, "band_gap_with_spin_orbit_eV": 0.85, "magnetic_order": "ferromagnetic", "kind_of_order_is_decided_in_this_method": false}, "notes_on_the_results": {"notes": ["Both edges belong to the majority spin.", "The conduction bands are as low at the zone-boundary point k = (0.5, 0, 0), to within 0.01 eV.", "HSE06 with spin–orbit coupling isn't set up here for magnets. The change that the coupling makes in r²SCAN+rVV10 would leave a gap of 3.11 eV, but what it does to this partly filled shell there needn't hold in HSE06.", "The remaining notes are on the crystal's structure and ground state.", "The ground state's moments on plutonium are the spins alone, without the orbital moments that spin–orbit coupling brings. The real moments on plutonium, and their order, may be quite different, or they may vanish.", "The magnetic order is undecided, since the lowest states are too close to rank with confidence."]}, "run_times": {"this_property": ["HSE06 single point with band energies, 2 runs (12 atoms, 24 k-points, bands at 5 k-points, spin-polarised): 4.9 to 5.4 min each on 16 vCPUs (Intel Xeon).", "PBEsol+U single point, 3 runs (12 atoms, 8 k-points, spin-polarised): 10 to 39 s each on 4 vCPUs (Intel Xeon), summing to 84 s.", "PBEsol+U search for the lowest filling of the orbitals (12 atoms, 8 k-points, spin-polarised, light settings): 78 s on 4 vCPUs (Intel Xeon).", "Together these used 2.9 vCPU-hours."]}}